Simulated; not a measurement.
{"formula": "Ba2CaCuFe2F14", "space_group": "C2/c", "property": "a calculation that gave no result", "of": {"calculation": "magnetocrystalline anisotropy", "settings": {"functional": "r2SCAN", "self-consistent": false}}, "method": {"name": "magnetocrystalline anisotropy, for the crystal as relaxed in r²SCAN+U (U = 3 eV on Cu and 2.5 eV on Fe)", "program": "dft"}, "notes": ["The remaining notes are on the crystal's structure and ground state.", "In our tests on five chlorides and bromides, the gap in r²SCAN with a U was up to 1.5 eV too narrow. We have tested no fluoride, whose gap may be several eV too narrow.", "r²SCAN+U can choose the wrong magnetic order, or give one to a crystal that really has none.", "Where Cu is beyond divalent, the gap and the moments can be false: r²SCAN with a U gave both to LaCuO₃, whose films are paramagnetic metals (Wang et al., arXiv:2504.07369, 2025)."], "caution": "The crystal's structure or ground state is in some doubt; see the notes after the results.", "structure": {"cell": {"a": 13.772, "b": 5.362, "c": 14.792, "beta": 91.43}, "sites": [["Ba", "8f", 0.1907, 0.4338, 0.1214], ["Ca", "4e", 0, 0.9209, 0.25], ["Cu", "4a", 0, 0, 0], ["Fe", "8f", 0.1195, 0.4756, 0.3761], ["F", "8f", 0.0101, 0.4265, 0.6561], ["F", "8f", 0.0512, 0.0679, 0.1159], ["F", "8f", 0.0841, 0.296, 0.4849], ["F", "8f", 0.1235, 0.2023, 0.2917], ["F", "8f", 0.1339, 0.2276, 0.954], ["F", "8f", 0.1593, 0.3002, 0.7773], ["F", "8f", 0.2469, 0.0827, 0.5933]], "relaxed_in": "r²SCAN+U (U = 3 eV on Cu and 2.5 eV on Fe)", "starting_structure": "a measured one from the Crystallography Open Database"}, "ground_state": {"method": "r²SCAN+U", "program": "dft", "energy_above_hull_meV_per_atom": 0, "magnetic_order": "ferrimagnetic", "kind_of_order_is_decided_in_this_method": false}, "notes_on_the_results": {"notes": ["The anisotropy is not settled, since the spins' response to spin–orbit coupling comes out unstable. An unstable response may be the method's fault, or the calculated collinear order may be no minimum.", "The remaining notes are on the crystal's structure and ground state.", "The magnetic order is undecided, since the lowest states are too close to rank with confidence."]}, "run_times": {"this_calculation": ["r²SCAN single point with force-theorem magnetic anisotropy, stopped by an error, 3 runs (40 atoms, 24 k-points, spin-polarised): 84 s to 2.5 min each on 16 vCPUs (AMD EPYC), summing to 5.7 min."]}}